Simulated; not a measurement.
{"formula": "LaAlGe", "space_group": "I4_1md", "property": "optical response and colour of a metal", "method": {"name": "r²SCAN", "program": "dft", "known_error": "In our tests on 21 metals, its reflectance near 633 nm missed the measured one by 4 percentage points in the median, but by 19 to 28 in copper, TiN and AuAl₂, and in an earlier test by 38 in VN."}, "notes": ["The spectrum is that of independent particles, without local fields or spin–orbit coupling. The free electrons' damping isn't calculated, but taken as 0.1 eV. The transitions between bands are smeared by 0.1 eV, and their lifetimes, which would smooth peaks and dips, are left out.", "A reflectance is a flat surface's at normal incidence, and the colour is that of its mirror reflection in daylight. They and ε are means over polarisations. The film is free-standing and has that mean ε, and the sunlight is AM1.5G. The sphere is far smaller than the wavelength, and a value for a range is a mean over photon energy. The dip is the lowest clear local minimum from 390 to 750 nm, and its place is only rough.", "r²SCAN misplaces the f levels of La, so the transitions from or to them are unreliable.", "The lowest plasmon is taken as the first energy at which ε₁ rises through zero with an ε₂ under 2, or under 5 if that zero is sharp. The strongest peak of energy loss can lie far higher. Over 8 eV ε₁ often grazes zero, so the plasmon can be many eV wide, and another zero could have counted. Its energy hasn't been tested against measurement."], "values": {"unscreened_plasma_energy_of_free_electrons_eV": 1.52, "least_unscreened_plasma_energy_over_polarisations_eV": 1.3, "polarisation_of_plasmon_and_onset": "across c", "lowest_plasmon_eV": 14.06, "interband_onset_eV": null, "reflectance_percent": {"450 nm": 42, "550 nm": 43, "633 nm": 49, "650 nm": 50}, "permittivity_at_633_nm": {"ε1": 0.4, "ε2": 15}, "dip_in_reflectance": {"wavelength_nm": 510, "reflectance_percent": 42}, "interband_ε2": {"0.5 eV": 84, "0.75 eV": 45, "1 eV": 30, "1.25 eV": 29, "1.5 eV": 23, "2 eV": 14, "3 eV": 16, "5 eV": 10}, "colour_CIELAB": {"L*": 72, "a*": 4, "b*": 1, "C*": 4}, "sunlight_absorbed_by_an_opaque_piece_percent": 47, "daylight_through_a_10_nm_film_percent": 32, "width_of_hyperbolic_range_eV": 0.0, "absorption_of_a_small_sphere_in_water_um2_per_um3": {"400 to 700 nm": 14, "700 to 1350 nm": 5.6}, "mean_interband_ε2_from_800_to_2500_nm": 38}, "structure": {"cell": {"a": 4.377, "c": 14.759}, "sites": [["La", "4a", 0, 0, 0], ["Al", "4a", 0, 0, 0.4167], ["Ge", "4a", 0, 0, 0.5837]], "relaxed_in": "r²SCAN", "starting_structure": "a measured one from the Crystallography Open Database"}, "ground_state": {"method": "r²SCAN", "program": "dft", "energy_above_hull_meV_per_atom": 0, "magnetic_order": "none"}, "notes_on_the_results": {"notes": ["The free electrons' plasma energy is 1.52 eV (1.6 across c and 1.3 along c). The plasmon is given for light polarised across c, where the crystal conducts best. That polarisation's ε₁ first rises through zero at 0.97 eV, but with an ε₂ of 30 that is too damped to count as a plasmon. The lowest zero that is sharp, or has little loss, is the plasmon at 14.06 eV.", "Up to 8 eV, the mean ε₂ of the transitions between bands has local peaks of 92 at 0.4 eV and 17 at 3.3 eV. For light polarised across c, the ε₂ of the transitions between bands is already over 1 at 0.3 eV, the lowest energy that is looked at, so no onset is given. A clear window, in which it stays under 1 just above the plasmon, is looked for only where the plasmon lies under 5 eV.", "At 633 nm, by axis, ε is −1.7 + 15i across c and 4.6 + 15i along c. Depending on the polarisation, it reflects 51% across c and 44% along c, a contrast of 7 points.", "The absorption of a small sphere of it in water has no strong, clear peak between 0.5 and 5 eV, but rises to 50 μm² per μm³ by 5 eV. The sphere's plasmon needs ε₁ near −3.5 and a small ε₂.", "From 1.60 eV to 2.11 eV, ε₁ is negative for one polarisation and positive for another, and that is the widest of several such stretches. But to count as hyperbolic it has to be larger in size than ε₂ in both, and no such range is 0.05 eV wide. Within that stretch it comes nearest at 1.92 eV, where ε is −1.9 + 16i across c and 4.0 + 15i along c."]}, "run_times": {"this_property": ["r²SCAN single point with independent-particle optics (6 atoms, 400 k-points, 64 empty bands): 12 min on 4 vCPUs (AMD EPYC)."]}}